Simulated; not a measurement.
{"formula": "CoBr2·2H2O", "space_group": "C2/m", "property": "magnetic ground state among collinear orders", "method": {"name": "r²SCAN+U+rVV10 (U = 2.3 eV on Co)", "program": "dft", "known_error": "On oxides and halides with a U in our tests, it told rightly whether a magnet has a net moment or is an antiferromagnet in 158 of 184, missed measured ordered moments by 0.3 μB on average, and gave an order to 10 of 11 that really have none. Its competing phases and elements may have used one too. Put on one zero, their energies agreed within 0.13 meV per atom in nine of ten, but about one magnetic run in fifty ended in another state."}, "notes": ["The moments are spins alone, and a site's is that within a sphere whose radius is about 0.4 of its atom's shortest bond.", "In our tests on oxides, the gap in r²SCAN with a U missed measured ones by 0.5 eV on average, and was about as often too wide as too narrow."], "caution": "Some of these results are doubtful; see the notes after them.", "values": {"magnetic_order": "antiferromagnetic", "kind_of_order_is_decided_in_this_method": true, "net_moment_μB_per_formula_unit": 0.0, "site_moments_μB": {"Co": [2.56, -2.56], "Br": [0.06, -0.06]}, "list_of_orders": [{"order": "the ground state's order (spins opposed in none of the Co–Co pairs at 3.71 Å, all at 5.78 Å and all at 6.57 Å)", "energy_meV_per_magnetic_atom": -2.1}, {"order": "spins opposed in none of the Co–Co pairs at 3.71 Å, half at 5.78 Å and half at 6.57 Å", "energy_meV_per_magnetic_atom": -1.6}, {"order": "spins opposed in half of the Co–Co pairs at 3.71 Å, half at 5.78 Å and all at 6.57 Å", "energy_meV_per_magnetic_atom": -0.9}, {"order": "parallel spins", "energy_meV_per_magnetic_atom": 0}, {"order": "spins opposed in all of the Co–Co pairs at 3.71 Å, none at 5.78 Å and all at 6.57 Å", "energy_meV_per_magnetic_atom": 3.2}]}, "structure": {"cell": {"a": 7.631, "b": 8.68, "c": 3.707, "beta": 97.96}, "sites": [["Co", "2a", 0, 0, 0], ["O", "4g", 0, 0.2327, 0], ["H", "8j", 0.0865, 0.2986, 0.1436], ["Br", "4i", 0.245, 0, 0.5651]], "relaxed_in": "r²SCAN+U+rVV10 (U = 2.3 eV on Co)", "starting_structure": "a calculated one from the Materials Project"}, "ground_state": {"method": "r²SCAN+U+rVV10", "program": "dft", "energy_above_hull_meV_per_atom": 2}, "notes_on_the_results": {"notes": ["By their coarse meshes of k-points, the list's energies can be several meV off.", "Spins are parallel out to 3.71 Å, and opposed in all of the Co–Co pairs at 5.78 Å and in all at 6.57 Å. The spins form alternating (010) layers, 4.3 Å apart.", "This is the lowest state found from nine collinear starts. The list's distances and energies, per Co, are from rougher runs with fewer k-points, on the structure relaxed from parallel spins. With the full k-points, and relaxed only where that promised a gain, this state lies 2.1 meV per Co below parallel spins. Relaxing this order promised next to no gain, so its structure is the one to which the parallel start relaxed. The list leaves out further states, from +0.6 up.", "The electrons with a U may settle in several states, and this is the lowest that a search found in this cell."]}}